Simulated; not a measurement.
{"formula": "Bi4Se3S3", "space_group": "Pmc2_1", "property": "shifts of the vibrations at Γ with pressure", "method": {"name": "harmonic modes at Γ, from force constants by displacements in r²SCAN+rVV10, in cells with 2% less and more volume, with the shape and atoms relaxed", "program": "The DFT code, with our own scripts for the modes and their slopes", "known_error": "In our tests on 14 insulators without moments, half of 62 measured slopes, all under 10 cm⁻¹ per GPa, were met within 0.4, and nine in ten within 1.1."}, "notes": ["A Grüneisen parameter is −d ln ν/d ln V, and a slope is that times the frequency over the bulk modulus, both at zero pressure and 0 K.", "Under 50 cm⁻¹ neither a Grüneisen parameter nor a slope counts as a value, since a small error in the forces can change them much.", "In our tests, two codes' Grüneisen parameters differed by up to 0.15 for lines above 170 cm⁻¹, and mostly by up to 0.4 for those from 90 to 150, and none under 90 was compared. For a line near 90 cm⁻¹ that pressure softens fast, they were −5.9 and −4.4.", "Polar modes are taken at their transverse frequencies.", "The vibrations are calculated without spin–orbit coupling, which can shift them with such heavy atoms.", "The remaining notes are on the crystal's structure and ground state.", "Without spin–orbit coupling, the gap in r²SCAN+rVV10 of a compound of Pb, Bi or Po can be far wider than the real one, as it is in PbTe and Bi₂Te₃.", "With spin–orbit coupling a gap in r²SCAN+rVV10 is usually too narrow, so it needn't be nearer the real one than the gap without."], "caution": "Some of these results are doubtful; see the notes after them.", "structure": {"cell": {"a": 4.062, "b": 11.312, "c": 11.572}, "sites": [["Bi", "2a", 0, 0.0877, 0], ["Bi", "2a", 0, 0.2911, 0.3265], ["Bi", "2b", 0.5, 0.2114, 0.6505], ["Bi", "2b", 0.5, 0.4215, 0.9702], ["Se", "2a", 0, 0.0469, 0.7099], ["Se", "2a", 0, 0.3846, 0.5433], ["Se", "2b", 0.5, 0.1177, 0.4337], ["S", "2a", 0, 0.3075, 0.8651], ["S", "2b", 0.5, 0.1991, 0.1063], ["S", "2b", 0.5, 0.4456, 0.2738]], "relaxed_in": "r²SCAN+rVV10", "starting_structure": "a calculated one from the Materials Project"}, "values": {"highest_mode_slope_cm-1_per_GPa": 2.1, "highest_mode_gruneisen_parameter": 0.25, "least_gruneisen_parameter_of_modes_from_50_cm-1": -0.3, "modes": [{"frequency_cm-1": 17, "symmetry": "A2", "allowed_in": "Raman", "gruneisen_parameter": null, "slope_cm-1_per_GPa": null, "kinetic_energy_and_motion": "Bi 77%, Se 16%"}, {"frequency_cm-1": 27, "symmetry": "A1", "allowed_in": "Raman and infrared", "gruneisen_parameter": null, "slope_cm-1_per_GPa": null, "kinetic_energy_and_motion": "Bi 89%"}, {"frequency_cm-1": 32, "symmetry": "B2", "allowed_in": "Raman and infrared", "gruneisen_parameter": null, "slope_cm-1_per_GPa": null, "kinetic_energy_and_motion": "Bi 88%"}, {"frequency_cm-1": 32, "symmetry": "B1", "allowed_in": "Raman and infrared", "gruneisen_parameter": null, "slope_cm-1_per_GPa": null, "kinetic_energy_and_motion": "Bi 94%"}, {"frequency_cm-1": 36, "symmetry": "A2", "allowed_in": "Raman", "gruneisen_parameter": null, "slope_cm-1_per_GPa": null, "kinetic_energy_and_motion": "Bi 93%"}, {"frequency_cm-1": 39, "symmetry": "A1", "allowed_in": "Raman and infrared", "gruneisen_parameter": null, "slope_cm-1_per_GPa": null, "kinetic_energy_and_motion": "Bi 91%"}, {"frequency_cm-1": 42, "symmetry": "B2", "allowed_in": "Raman and infrared", "gruneisen_parameter": null, "slope_cm-1_per_GPa": null, "kinetic_energy_and_motion": "Bi 81%, Se 18%"}, {"frequency_cm-1": 46, "symmetry": "B1", "allowed_in": "Raman and infrared", "gruneisen_parameter": null, "slope_cm-1_per_GPa": null, "kinetic_energy_and_motion": "Bi 93%"}, {"frequency_cm-1": 46, "symmetry": "A2", "allowed_in": "Raman", "gruneisen_parameter": null, "slope_cm-1_per_GPa": null, "kinetic_energy_and_motion": "Bi 94%"}, {"frequency_cm-1": 50, "symmetry": "B2", "allowed_in": "Raman and infrared", "gruneisen_parameter": null, "slope_cm-1_per_GPa": null, "kinetic_energy_and_motion": "Bi 73%, Se 19%"}, {"frequency_cm-1": 51, "symmetry": "B1", "allowed_in": "Raman and infrared", "gruneisen_parameter": 1.5, "slope_cm-1_per_GPa": 2.3, "kinetic_energy_and_motion": "Bi 94%"}, {"frequency_cm-1": 52, "symmetry": "A1", "allowed_in": "Raman and infrared", "gruneisen_parameter": 0.5, "slope_cm-1_per_GPa": 0.8, "kinetic_energy_and_motion": "Bi 85%"}, {"frequency_cm-1": 52, "symmetry": "A2", "allowed_in": "Raman", "gruneisen_parameter": 1.5, "slope_cm-1_per_GPa": 2.3, "kinetic_energy_and_motion": "Bi 95%"}, {"frequency_cm-1": 54, "symmetry": "A1", "allowed_in": "Raman and infrared", "gruneisen_parameter": 1.9, "slope_cm-1_per_GPa": 3.0, "kinetic_energy_and_motion": "Bi 77%, Se 18%"}, {"frequency_cm-1": 66, "symmetry": "A1", "allowed_in": "Raman and infrared", "gruneisen_parameter": 0.7, "slope_cm-1_per_GPa": 1.3, "kinetic_energy_and_motion": "Bi 77%, Se 21%"}, {"frequency_cm-1": 68, "symmetry": "B2", "allowed_in": "Raman and infrared", "gruneisen_parameter": 1.9, "slope_cm-1_per_GPa": 4.0, "kinetic_energy_and_motion": "Bi 71%, Se 20%; stretches Bi–Se"}, {"frequency_cm-1": 71, "symmetry": "A1", "allowed_in": "Raman and infrared", "gruneisen_parameter": 1.6, "slope_cm-1_per_GPa": 3.4, "kinetic_energy_and_motion": "Bi 73%, Se 18%; stretches Bi–Se"}, {"frequency_cm-1": 73, "symmetry": "B2", "allowed_in": "Raman and infrared", "gruneisen_parameter": 1.2, "slope_cm-1_per_GPa": 2.6, "kinetic_energy_and_motion": "Bi 81%, Se 19%"}, {"frequency_cm-1": 79, "symmetry": "B2", "allowed_in": "Raman and infrared", "gruneisen_parameter": 2.7, "slope_cm-1_per_GPa": 6.3, "kinetic_energy_and_motion": "Bi 79%"}, {"frequency_cm-1": 80, "symmetry": "B1", "allowed_in": "Raman and infrared", "gruneisen_parameter": 2.0, "slope_cm-1_per_GPa": 4.7, "kinetic_energy_and_motion": "Se 67%, Bi 27%; stretches Bi–Se"}, {"frequency_cm-1": 88, "symmetry": "A2", "allowed_in": "Raman", "gruneisen_parameter": 2.3, "slope_cm-1_per_GPa": 6.0, "kinetic_energy_and_motion": "Se 74%, Bi 20%; stretches Bi–Se"}, {"frequency_cm-1": 93, "symmetry": "B2", "allowed_in": "Raman and infrared", "gruneisen_parameter": 0.7, "slope_cm-1_per_GPa": 2.0, "kinetic_energy_and_motion": "Bi 76%, Se 18%"}, {"frequency_cm-1": 95, "symmetry": "A1", "allowed_in": "Raman and infrared", "gruneisen_parameter": 0.9, "slope_cm-1_per_GPa": 2.6, "kinetic_energy_and_motion": "Bi 72%, Se 23%"}, {"frequency_cm-1": 101, "symmetry": "B2", "allowed_in": "Raman and infrared", "gruneisen_parameter": 0.8, "slope_cm-1_per_GPa": 2.6, "kinetic_energy_and_motion": "Bi 46%, S 28%, Se 26%; stretches Bi–Se"}, {"frequency_cm-1": 111, "symmetry": "B1", "allowed_in": "Raman and infrared", "gruneisen_parameter": 1.3, "slope_cm-1_per_GPa": 4.3, "kinetic_energy_and_motion": "Se 95%; stretches Bi–Se"}, {"frequency_cm-1": 114, "symmetry": "A1", "allowed_in": "Raman and infrared", "gruneisen_parameter": 1.0, "slope_cm-1_per_GPa": 3.3, "kinetic_energy_and_motion": "Se 43%, Bi 31%, S 26%; stretches Bi–Se"}, {"frequency_cm-1": 114, "symmetry": "A2", "allowed_in": "Raman", "gruneisen_parameter": 1.4, "slope_cm-1_per_GPa": 4.6, "kinetic_energy_and_motion": "Se 96%; stretches Bi–Se"}, {"frequency_cm-1": 125, "symmetry": "B2", "allowed_in": "Raman and infrared", "gruneisen_parameter": 1.4, "slope_cm-1_per_GPa": 5.1, "kinetic_energy_and_motion": "Se 79%, Bi 19%; stretches Bi–Se"}, {"frequency_cm-1": 126, "symmetry": "A1", "allowed_in": "Raman and infrared", "gruneisen_parameter": 1.4, "slope_cm-1_per_GPa": 5.5, "kinetic_energy_and_motion": "Se 79%, Bi 19%; stretches Bi–Se"}, {"frequency_cm-1": 135, "symmetry": "A2", "allowed_in": "Raman", "gruneisen_parameter": 0.5, "slope_cm-1_per_GPa": 2.1, "kinetic_energy_and_motion": "Se 92%; stretches Bi–Se"}, {"frequency_cm-1": 136, "symmetry": "B1", "allowed_in": "Raman and infrared", "gruneisen_parameter": 0.6, "slope_cm-1_per_GPa": 2.3, "kinetic_energy_and_motion": "Se 92%; stretches Bi–Se"}, {"frequency_cm-1": 141, "symmetry": "A1", "allowed_in": "Raman and infrared", "gruneisen_parameter": -0.3, "slope_cm-1_per_GPa": -1.3, "kinetic_energy_and_motion": "Se 80%, Bi 15%; stretches Bi–Se"}, {"frequency_cm-1": 150, "symmetry": "B2", "allowed_in": "Raman and infrared", "gruneisen_parameter": 0.8, "slope_cm-1_per_GPa": 3.7, "kinetic_energy_and_motion": "Se 65%, S 22%; stretches Bi–Se"}, {"frequency_cm-1": 152, "symmetry": "B2", "allowed_in": "Raman and infrared", "gruneisen_parameter": 0.3, "slope_cm-1_per_GPa": 1.6, "kinetic_energy_and_motion": "Se 74%, Bi 18%; stretches Bi–Se"}, {"frequency_cm-1": 153, "symmetry": "A1", "allowed_in": "Raman and infrared", "gruneisen_parameter": 0.9, "slope_cm-1_per_GPa": 3.9, "kinetic_energy_and_motion": "Se 63%, S 24%; stretches Bi–Se"}, {"frequency_cm-1": 169, "symmetry": "A1", "allowed_in": "Raman and infrared", "gruneisen_parameter": -0.1, "slope_cm-1_per_GPa": -0.3, "kinetic_energy_and_motion": "Se 52%, S 29%, Bi 19%; stretches Bi–Se"}, {"frequency_cm-1": 173, "symmetry": "A1", "allowed_in": "Raman and infrared", "gruneisen_parameter": 0.04, "slope_cm-1_per_GPa": 0.2, "kinetic_energy_and_motion": "Se 75%, Bi 19%; stretches Bi–Se"}, {"frequency_cm-1": 175, "symmetry": "B2", "allowed_in": "Raman and infrared", "gruneisen_parameter": 0.17, "slope_cm-1_per_GPa": 0.9, "kinetic_energy_and_motion": "Se 67%, Bi 17%, S 16%; stretches Bi–Se"}, {"frequency_cm-1": 179, "symmetry": "B2", "allowed_in": "Raman and infrared", "gruneisen_parameter": 0.0, "slope_cm-1_per_GPa": 0.0, "kinetic_energy_and_motion": "Se 76%, Bi 22%; stretches Bi–Se"}, {"frequency_cm-1": 184, "symmetry": "A1", "allowed_in": "Raman and infrared", "gruneisen_parameter": 0.71, "slope_cm-1_per_GPa": 3.9, "kinetic_energy_and_motion": "S 52%, Se 36%"}, {"frequency_cm-1": 186, "symmetry": "B1", "allowed_in": "Raman and infrared", "gruneisen_parameter": 0.36, "slope_cm-1_per_GPa": 2.0, "kinetic_energy_and_motion": "S 82%; stretches Bi–S"}, {"frequency_cm-1": 188, "symmetry": "A2", "allowed_in": "Raman", "gruneisen_parameter": 0.42, "slope_cm-1_per_GPa": 2.4, "kinetic_energy_and_motion": "S 85%; stretches Bi–S"}, {"frequency_cm-1": 189, "symmetry": "B2", "allowed_in": "Raman and infrared", "gruneisen_parameter": 1.2, "slope_cm-1_per_GPa": 6.8, "kinetic_energy_and_motion": "S 84%; stretches Bi–S"}, {"frequency_cm-1": 190, "symmetry": "B2", "allowed_in": "Raman and infrared", "gruneisen_parameter": 0.78, "slope_cm-1_per_GPa": 4.4, "kinetic_energy_and_motion": "Se 48%, S 40%; stretches Bi–Se"}, {"frequency_cm-1": 192, "symmetry": "A1", "allowed_in": "Raman and infrared", "gruneisen_parameter": 0.96, "slope_cm-1_per_GPa": 5.5, "kinetic_energy_and_motion": "S 60%, Se 31%; stretches Bi–S and Bi–Se"}, {"frequency_cm-1": 197, "symmetry": "A2", "allowed_in": "Raman", "gruneisen_parameter": 0.45, "slope_cm-1_per_GPa": 2.6, "kinetic_energy_and_motion": "S 96%; stretches Bi–S"}, {"frequency_cm-1": 200, "symmetry": "B1", "allowed_in": "Raman and infrared", "gruneisen_parameter": 0.54, "slope_cm-1_per_GPa": 3.2, "kinetic_energy_and_motion": "S 96%; stretches Bi–S"}, {"frequency_cm-1": 208, "symmetry": "B1", "allowed_in": "Raman and infrared", "gruneisen_parameter": 0.53, "slope_cm-1_per_GPa": 3.3, "kinetic_energy_and_motion": "S 93%; stretches Bi–S"}, {"frequency_cm-1": 210, "symmetry": "A2", "allowed_in": "Raman", "gruneisen_parameter": 0.62, "slope_cm-1_per_GPa": 3.9, "kinetic_energy_and_motion": "S 95%; stretches Bi–S"}, {"frequency_cm-1": 224, "symmetry": "B2", "allowed_in": "Raman and infrared", "gruneisen_parameter": 0.02, "slope_cm-1_per_GPa": 0.1, "kinetic_energy_and_motion": "S 83%; stretches Bi–S"}, {"frequency_cm-1": 226, "symmetry": "A1", "allowed_in": "Raman and infrared", "gruneisen_parameter": -0.3, "slope_cm-1_per_GPa": -2.0, "kinetic_energy_and_motion": "S 93%; stretches Bi–S"}, {"frequency_cm-1": 234, "symmetry": "B2", "allowed_in": "Raman and infrared", "gruneisen_parameter": 0.31, "slope_cm-1_per_GPa": 2.1, "kinetic_energy_and_motion": "S 92%; stretches Bi–S"}, {"frequency_cm-1": 242, "symmetry": "A1", "allowed_in": "Raman and infrared", "gruneisen_parameter": 0.21, "slope_cm-1_per_GPa": 1.5, "kinetic_energy_and_motion": "S 89%; stretches Bi–S"}, {"frequency_cm-1": 249, "symmetry": "A1", "allowed_in": "Raman and infrared", "gruneisen_parameter": 0.43, "slope_cm-1_per_GPa": 3.2, "kinetic_energy_and_motion": "S 90%; stretches Bi–S"}, {"frequency_cm-1": 254, "symmetry": "B2", "allowed_in": "Raman and infrared", "gruneisen_parameter": 0.37, "slope_cm-1_per_GPa": 2.8, "kinetic_energy_and_motion": "S 87%; stretches Bi–S"}, {"frequency_cm-1": 262, "symmetry": "A1", "allowed_in": "Raman and infrared", "gruneisen_parameter": 0.13, "slope_cm-1_per_GPa": 1.0, "kinetic_energy_and_motion": "S 88%; stretches Bi–S"}, {"frequency_cm-1": 280, "symmetry": "B2", "allowed_in": "Raman and infrared", "gruneisen_parameter": 0.25, "slope_cm-1_per_GPa": 2.1, "kinetic_energy_and_motion": "S 91%; stretches Bi–S"}], "bulk_modulus_GPa": 33, "percent_change_of_axes_for_1_percent_of_volume": {"a": 0.13, "b": 0.25, "c": 0.61}}, "ground_state": {"method": "r²SCAN+rVV10", "program": "dft", "energy_above_hull_meV_per_atom": 11, "magnetic_order": "none"}, "notes_on_the_results": {"notes": ["The lowest frequency is too near zero to tell whether the crystal would distort, since for such a vibration a real one under 20 cm⁻¹ can't be told from an imaginary one.", "A separate calculation of its harmonic spectrum, by frozen waves, found no imaginary mode at its own wavevectors."]}, "run_times": {"this_property": ["r²SCAN+rVV10 relaxation in a fixed cell, 8 runs (20 atoms, 84 k-points): from 53 s (4 steps) to 2.0 min (6 steps) on 16 vCPUs (AMD EPYC), summing to 11 min.", "r²SCAN+rVV10 finite-difference Γ-point phonons with their ground state, 4 runs (20 atoms): from 9.7 min (40 k-points) to 38 min (162 k-points) on 16 vCPUs (Intel Xeon), summing to 1.9 h.", "Together these used 34 vCPU-hours."]}}